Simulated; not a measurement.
{"formula": "Mn6Ga2C", "space_group": "P4/mmm", "property": "optical response and colour of a metal", "method": {"name": "r²SCAN", "program": "dft", "known_error": "In our tests on 21 metals, its reflectance near 633 nm missed the measured one by 4 percentage points in the median, but by 19 to 28 in copper, TiN and AuAl₂, and in an earlier test by 38 in VN."}, "notes": ["The spectrum is that of independent particles, without local fields or spin–orbit coupling. The free electrons' damping isn't calculated, but taken as 0.1 eV. The transitions between bands are smeared by 0.1 eV, and their lifetimes, which would smooth peaks and dips, are left out.", "A reflectance is a flat surface's at normal incidence, and the colour is that of its mirror reflection in daylight. They and ε are means over polarisations. The film is free-standing and has that mean ε, and the sunlight is AM1.5G. The sphere is far smaller than the wavelength, and a value for a range is a mean over photon energy. The dip is the lowest clear local minimum from 390 to 750 nm, and its place is only rough.", "These are the figures of the magnetic order that is given, and can change much with that order. The plasma energy and colour can be far off if the moments are false.", "The lowest plasmon is taken as the first energy at which ε₁ rises through zero with an ε₂ under 2, or under 5 if that zero is sharp. The strongest peak of energy loss can lie far higher. Over 8 eV ε₁ often grazes zero, so the plasmon can be many eV wide, and another zero could have counted. Its energy hasn't been tested against measurement.", "The remaining notes are on the crystal's structure and ground state.", "r²SCAN can give a metal moments that are too large, or that the real one lacks, and can choose the wrong order.", "r²SCAN's large moments on Mn made several metals' volumes over 5% too large in our tests."], "structure": {"cell": {"a": 3.966, "c": 7.592}, "sites": [["Mn", "2e", 0, 0.5, 0.5], ["Mn", "2f", 0, 0.5, 0], ["Mn", "2g", 0, 0, 0.2581], ["Ga", "2h", 0.5, 0.5, 0.248], ["C", "1a", 0, 0, 0]], "relaxed_in": "r²SCAN", "starting_structure": "a calculated one, made by putting other elements into a structure from the Materials Project or the Crystallography Open Database and relaxing it with the learned potential PET-OMat"}, "values": {"unscreened_plasma_energy_of_free_electrons_eV": 3.46, "least_unscreened_plasma_energy_over_polarisations_eV": 3.3, "polarisation_of_plasmon_and_onset": "none, as they are those of the mean ε", "lowest_plasmon_eV": 16.07, "interband_onset_eV": null, "reflectance_percent": {"450 nm": 45, "550 nm": 50, "633 nm": 48, "650 nm": 48}, "permittivity_at_633_nm": {"ε1": 4.6, "ε2": 18}, "dip_in_reflectance": {"wavelength_nm": 470, "reflectance_percent": 45}, "interband_ε2": {"0.5 eV": 34, "0.75 eV": 26, "1 eV": 23, "1.25 eV": 31, "1.5 eV": 23, "2 eV": 18, "3 eV": 15, "5 eV": 11}, "colour_CIELAB": {"L*": 75, "a*": -2, "b*": 4, "C*": 4}, "sunlight_absorbed_by_an_opaque_piece_percent": 48, "daylight_through_a_10_nm_film_percent": 26, "width_of_hyperbolic_range_eV": 0.0, "absorption_of_a_small_sphere_in_water_um2_per_um3": {"400 to 700 nm": 14, "700 to 1350 nm": 5.3}, "mean_interband_ε2_from_800_to_2500_nm": 26}, "ground_state": {"method": "r²SCAN", "program": "dft", "energy_above_hull_meV_per_atom": 1, "magnetic_order": "ferrimagnetic"}, "notes_on_the_results": {"notes": ["The free electrons' plasma energy is 3.46 eV (3.5 across c and 3.3 along c). The mean ε₁ first rises through zero at 0.74 eV, but with an ε₂ of 29 that is too damped to count as a plasmon. The lowest zero that is sharp, or has little loss, is the plasmon at 16.07 eV.", "Up to 8 eV, the mean ε₂ of the transitions between bands has a local peak of 31 at 1.2 eV. It is already over 1 at 0.3 eV, the lowest energy that is looked at, so no onset is given. A clear window, in which it stays under 1 just above the plasmon, is looked for only where the plasmon lies under 5 eV.", "At 633 nm, by axis, ε is 7.4 + 16i across c and −1.1 + 21i along c. Depending on the polarisation, it reflects 45% across c and 55% along c, a contrast of 10 points.", "The absorption of a small sphere of it in water has no strong, clear peak between 0.5 and 5 eV, but rises to 46 μm² per μm³ by 5 eV. The sphere's plasmon needs ε₁ near −3.5 and a small ε₂.", "From 1.34 eV to 2.58 eV, ε₁ is negative for one polarisation and positive for another, and that is the widest of several such stretches. But to count as hyperbolic it has to be larger in size than ε₂ in both, and no such range is 0.05 eV wide. Within that stretch it comes nearest at 2.12 eV, where ε is 7.8 + 17i across c and −1.9 + 18i along c."]}, "run_times": {"this_property": ["r²SCAN single point with independent-particle optics (9 atoms, 810 k-points, 405-point k-mesh for the optics, 132 bands, k·p interpolation between the k-points, spin-polarised): 2.5 min on 4 vCPUs (AMD EPYC)."]}}